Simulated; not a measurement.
{"material": "Hf0.5Zr0.5O2 with La on 6.25% of the cation sites and F on 3.12% of the anion sites, stress-free", "series": ["Hf0.5Zr0.5O2 with 2 X on cation sites and 2 F on anion sites, in a cell of 32 formula units, stress-free: the element X changes", "Hf0.5Zr0.5O2 with n La on cation sites and n F on anion sites, in a cell of 32 formula units, stress-free: the number n changes", "Fluorite oxides with 2 La on cation sites and 2 F on anion sites, in a cell of 32 formula units, stress-free: the host changes", "Hf0.5Zr0.5O2 with 2 La on cation sites and 2 X on anion sites, in a cell of 32 formula units, stress-free: the element X changes"], "method": "Plane-wave PAW DFT in our DFT code, with static nuclei, in a neutral periodic cell of 32 formula units, Hf15Zr15La2O62F2. Structures were searched with the learned potential PET-MAD, which also proposed the steps, and relaxed on r²SCAN+rVV10's forces at the k-point (¼, ¼, ¼). Values in r²SCAN, PBEsol and LDA are each relaxed again in that functional, on its own lattice, and HSE06's are single points on the r²SCAN+rVV10 structures. Energies, gaps and charges are taken on four k-points that include Γ, after a search for lower electronic states, which also tries spin in the main method, and in the others if the gap is narrow. A gap is between the last filled and the first empty level there, a defect's included. The smooth cutoff is centred at 570 eV, or 510 eV in HSE06. The cell's edges are free and its angles held. The polar phase's long axis is a, its polar and spacer layers alternate along b, and its polar axis is c. Space groups are those of the pure oxides. The starting state was tested for a plateau by relaxing its atoms further, towards 0.001 eV/Å, and then its cell if they moved, and any fall of over 0.5 meV per formula unit was kept. The reversed states and any minimum on a route weren't tested so. The cations are in one fixed quasi-random arrangement. Coordinations are Hoppe's effective ones, with their weighted bond lengths. The dopants' and vacancies' sites aren't searched again in the reversed state, so it can differ in energy. Uniform reversal is a climbing elastic band on which the rows of anions along c are held in step, as is the ions' net shift along a and b. The atoms are otherwise free. A barrier is its top over the starting state. That top wasn't tested for a second unstable direction, so a lower way may lie beside it. The polarisation is half the charge that a reversal moves along c, by Berry phases. Those phases, and the images' and the reversed state's energies, are at (¼, ¼, ¼). The steepest slope is the field along c at which the band's own path would run downhill throughout. Nothing is relaxed in a field, so it only estimates the intrinsic coercive field. Real films switch by nuclei and moving walls, at lower fields. The free path holds no atoms, and its barrier depends on the cell's size. It was searched with PET-MAD, on which its way between the saddles rests. The other methods have only the saddle that is highest in the main one.", "known_errors": ["The checks against measurements give mean differences, for r²SCAN+rVV10 unless another method is named. Our marks were set beforehand. A value's is in brackets, and changes between compositions or stresses have to be within 50% of their size, with 80% going the right way.", "The polarisation by the tetragonal route, against spontaneous ones inferred from Y-doped HfO2 films: 12% off on 3 values (mark 20%). This met our marks.", "That polarisation, against √3 times the remanent one of (111) HfO2 films with Ce, Y or Zr: 2.1 times as large on 5 values (mark 20%); the changes are 46% off; 2 of 2 go the right way. This missed our marks. A remanent value counts only the part of a film that is polar and switches.", "The steepest slope of a uniform reversal's energy against its polarisation, on the route where it's least, against the coercive fields along c of (111) HfO2 films with Ce, Y or Zr: 7.7 times as large on 5 values (mark 50%). This missed our marks. Films switch by nuclei and moving walls.", "Barriers have no measured values. Other dopants weren't checked, nor the effects of vacancies or strain.", "VASP's r²SCAN+rVV10 differs by 4% on 22 barriers (of 74 meV per formula unit on average).", "In undoped crystals, on 24 barriers (of 106 meV per formula unit on average), the differences from the RPA are 5% for r²SCAN+rVV10, 7% for r²SCAN, 5% for PBEsol, 9% for LDA and 12% for HSE06.", "The free path is searched twice, the second time harder, and the lower sound one is kept. ", "Our DFT code warns that the Berry phases' mesh is coarse, but 2×2×4 k-points changed 15 polarisations by 0.3% at most.", "Another quasi-random arrangement of the dopants changed 48 uniform barriers by 11% on average, and 37 meV per formula unit at most."], "doubts": ["Some of these results are doubtful; see the notes after them."], "starting_state": {"r²SCAN+rVV10": {"a_b_c_A": [5.289, 5.084, 5.11], "volume_per_cation_site_A3": 34.35, "by_element": {"La": {"coordination": 6.9, "bond_A": 2.371, "bader_charge_e": 2.17}, "Hf": {"coordination": 6.7, "bond_A": 2.136, "bader_charge_e": 2.73}, "Zr": {"coordination": 6.6, "bond_A": 2.145, "bader_charge_e": 2.69}, "O": {"coordination": 3.3, "bond_A": 2.145, "bader_charge_e": -1.35}, "F": {"coordination": 2.8, "bond_A": 2.207, "bader_charge_e": -0.81}}, "mean_anion_shifts_from_fluorite_A": {"tetragonal_along_a": 0.354, "polar_along_c": 0.276, "antipolar_along_c": 0.273}}, "gap_eV": {"r²SCAN+rVV10": 4.53, "HSE06": 5.67}}, "uniform_reversal": {"by the tetragonal structure": {"motion": "The threefold oxygens go back through their fluorite sites, and the same layers end polar.", "barrier_meV_per_formula_unit": {"r²SCAN+rVV10": 51.3, "r²SCAN": 50.8, "PBEsol": 47.5, "LDA": 46.0, "HSE06": 48.8}, "polarisation_uC_per_cm2": {"r²SCAN+rVV10": 48.2, "r²SCAN": 46.3, "PBEsol": 48.6, "LDA": 50.5}, "steepest_slope_as_a_field_there_and_back_MV_per_cm": {"r²SCAN+rVV10": [11.7, 10.4], "r²SCAN": [11.5, 10.5], "PBEsol": [11.2, 9.9], "LDA": [11.3, 10.0]}, "reversed_state's_energy_meV_per_formula_unit": {"r²SCAN+rVV10": 13.8, "r²SCAN": 14.0, "PBEsol": 12.6, "LDA": 11.9}, "r²SCAN+rVV10": {"tetragonal_minimum": "yes", "anions'_mean_travel_against_the_cations_A": 0.547, "effective_charge_of_an_anion_over_that_travel_e": -1.89, "images": {"charge_switched_uC_per_cm2": [0.0, 7.2, 14.6, 22.3, 31.4, 41.0, 51.3, 61.1, 69.7, 76.9, 83.7, 90.1, 96.4], "energy_meV_per_formula_unit": [0.0, 7.6, 24.7, 41.8, 49.2, 45.4, 41.5, 46.4, 51.1, 46.3, 33.5, 20.0, 13.8], "largest_force_left_eV_per_A": 0.04}}, "top": {"r²SCAN+rVV10": {"a_b_c_A": [5.26, 5.104, 5.128], "volume_per_cation_site_A3": 34.42, "by_element": {"La": {"coordination": 7.6, "bond_A": 2.393, "bader_charge_e": 2.17}, "Hf": {"coordination": 6.3, "bond_A": 2.124, "bader_charge_e": 2.73}, "Zr": {"coordination": 6.4, "bond_A": 2.141, "bader_charge_e": 2.69}, "O": {"coordination": 3.2, "bond_A": 2.14, "bader_charge_e": -1.36}, "F": {"coordination": 2.8, "bond_A": 2.213, "bader_charge_e": -0.81}}, "mean_anion_shifts_from_fluorite_A": {"tetragonal_along_a": 0.301, "polar_along_c": -0.111, "antipolar_along_c": -0.093}}, "gap_eV": {"r²SCAN+rVV10": 4.67, "HSE06": 5.83}}}, "with the layers changing roles": {"motion": "The spacer layers turn polar as the polar ones turn into spacers. Halfway is the Pbcn structure, or the tetragonal one where the antipolar shift vanishes.", "barrier_meV_per_formula_unit": {"r²SCAN+rVV10": 83.1, "r²SCAN": 61.3, "HSE06": 50.7}, "HSE06_along_the_band": {"about": "The r²SCAN+rVV10 top is image 7, where the start is 0. HSE06 was run on each inner image whose r²SCAN+rVV10 energy over the start is positive and exceeds 80% of HSE06's at that top, and its highest counts as its top. Its own path wasn't relaxed.", "energy_by_image_meV_per_formula_unit": {"2": 23.0, "3": 34.3, "4": 34.0, "5": 28.7, "6": 28.1, "7": 36.5, "8": 35.3, "9": 50.7, "10": 44.5, "11": 33.8}}, "another_way": "In r²SCAN+rVV10 this band keeps an antipolar shift halfway, as the Pbcn structure does. A second band to the same state, begun by the tetragonal structure, has a barrier of 64.8 meV per formula unit. So this route's other values aren't for the lowest way to that state.", "polarisation_uC_per_cm2": {"r²SCAN+rVV10": 48.9, "r²SCAN": 46.8, "PBEsol": 49.2, "LDA": 51.5}, "steepest_slope_as_a_field_there_and_back_MV_per_cm": {"r²SCAN+rVV10": [13.7, 8.0], "r²SCAN": [11.0, 5.7]}, "reversed_state's_energy_meV_per_formula_unit": {"r²SCAN+rVV10": 31.7, "r²SCAN": 30.8, "PBEsol": 31.3, "LDA": 33.0}, "no_field": "In PBEsol and LDA the band takes another way, or is too irregular for one.", "antipolar_shift_near_halfway_A": {"r²SCAN+rVV10": 0.31, "r²SCAN": 0.36, "PBEsol": 0.04, "LDA": 0.01}, "r²SCAN+rVV10": {"anions'_mean_travel_against_the_cations_A": 0.548, "effective_charge_of_an_anion_over_that_travel_e": -1.91, "images": {"charge_switched_uC_per_cm2": [0.0, 9.4, 19.5, 29.4, 37.4, 42.8, 46.7, 49.7, 49.2, 63.8, 75.9, 88.0, 97.8], "energy_meV_per_formula_unit": [0.0, 12.8, 41.6, 65.9, 77.4, 80.4, 81.4, 83.3, 83.0, 78.1, 60.6, 40.9, 31.7], "largest_force_left_eV_per_A": 0.05}}, "top": {"r²SCAN+rVV10": {"a_b_c_A": [5.575, 5.067, 5.177], "volume_per_cation_site_A3": 36.57, "by_element": {"La": {"coordination": 6.5, "bond_A": 2.381, "bader_charge_e": 2.19}, "Hf": {"coordination": 5.7, "bond_A": 2.084, "bader_charge_e": 2.73}, "Zr": {"coordination": 5.6, "bond_A": 2.096, "bader_charge_e": 2.69}, "O": {"coordination": 2.8, "bond_A": 2.095, "bader_charge_e": -1.36}, "F": {"coordination": 2.8, "bond_A": 2.235, "bader_charge_e": -0.81}}, "mean_anion_shifts_from_fluorite_A": {"tetragonal_along_a": 0.483, "polar_along_c": -0.001, "antipolar_along_c": 0.306}}, "gap_eV": {"r²SCAN+rVV10": 4.94, "HSE06": 6.09}}}, "across the cation planes": {"motion": "The threefold oxygens go on through a plane of cations, by the Pbcm structure. That moves charge the opposite way to the other two routes.", "barrier_meV_per_formula_unit": {"r²SCAN+rVV10": 147.7, "r²SCAN": 158.6, "PBEsol": 149.5, "LDA": 148.7, "HSE06": 177.0}, "polarisation_uC_per_cm2": {"r²SCAN+rVV10": 66.6, "r²SCAN": 67.9, "PBEsol": 66.7, "LDA": 66.6}, "steepest_slope_as_a_field_there_and_back_MV_per_cm": {"r²SCAN+rVV10": [15.8, 15.0], "r²SCAN": [16.4, 15.7], "PBEsol": [16.3, 15.7], "LDA": [17.1, 16.3]}, "reversed_state's_energy_meV_per_formula_unit": {"r²SCAN+rVV10": 7.4, "r²SCAN": 7.4, "PBEsol": 6.7, "LDA": 7.0}, "r²SCAN+rVV10": {"anions'_mean_travel_against_the_cations_A": 0.724, "effective_charge_of_an_anion_over_that_travel_e": -1.97, "images": {"charge_switched_uC_per_cm2": [0.0, 8.0, 18.3, 31.9, 48.1, 66.7, 85.3, 101.8, 115.3, 125.3, 133.3], "energy_meV_per_formula_unit": [0.0, 9.0, 37.3, 83.1, 128.0, 147.6, 128.7, 85.4, 42.4, 15.8, 7.4], "largest_force_left_eV_per_A": 0.03}}, "top": {"r²SCAN+rVV10": {"a_b_c_A": [5.309, 5.024, 5.049], "volume_per_cation_site_A3": 33.67, "by_element": {"La": {"coordination": 6.9, "bond_A": 2.385, "bader_charge_e": 2.16}, "Hf": {"coordination": 6.2, "bond_A": 2.114, "bader_charge_e": 2.72}, "Zr": {"coordination": 6.1, "bond_A": 2.13, "bader_charge_e": 2.67}, "O": {"coordination": 3.0, "bond_A": 2.116, "bader_charge_e": -1.35}, "F": {"coordination": 2.6, "bond_A": 2.25, "bader_charge_e": -0.82}}, "mean_anion_shifts_from_fluorite_A": {"tetragonal_along_a": 0.367, "polar_along_c": 0.631, "antipolar_along_c": 0.631}}, "gap_eV": {"r²SCAN+rVV10": 4.5, "HSE06": 5.53}}}}, "easiest_uniform_route": {"r²SCAN+rVV10": "by the tetragonal structure", "r²SCAN": "by the tetragonal structure", "HSE06": "by the tetragonal structure or with the layers changing roles (within 2 meV)", "note": "r²SCAN+rVV10 counts the second band with the layers changing roles. The other methods have only the first bands."}, "lowest_free_path_found": {"search": "PET-MAD relaxed 14 paths, towards 3 reversed states. The one that was kept, by its r²SCAN+rVV10 top, began as the route with the layers changing roles, taken as a moving front. It has 1 high summit in PET-MAD, of which r²SCAN+rVV10 refined 1. No path began from the second, lower band with the layers changing roles, which might have led to a lower one.", "barrier_meV_per_formula_unit": {"r²SCAN+rVV10": 43.4, "HSE06": 42.0}, "r²SCAN+rVV10": {"barrier_eV_per_cell": 1.39, "barrier_over_the_lowest_uniform_one": 0.85, "rows_of_oxygen_at_the_top": {"under a fifth of the way": 8, "on their way": 5, "over four fifths of the way": 3}}, "top": {"r²SCAN+rVV10": {"a_b_c_A": [5.252, 5.108, 5.126], "volume_per_cation_site_A3": 34.38, "by_element": {"La": {"coordination": 7.6, "bond_A": 2.403, "bader_charge_e": 2.18}, "Hf": {"coordination": 6.4, "bond_A": 2.127, "bader_charge_e": 2.73}, "Zr": {"coordination": 6.5, "bond_A": 2.145, "bader_charge_e": 2.69}, "O": {"coordination": 3.2, "bond_A": 2.143, "bader_charge_e": -1.36}, "F": {"coordination": 2.9, "bond_A": 2.242, "bader_charge_e": -0.81}}, "mean_anion_shifts_from_fluorite_A": {"tetragonal_along_a": 0.299, "polar_along_c": 0.097, "antipolar_along_c": 0.074}}, "gap_eV": {"r²SCAN+rVV10": 4.68, "HSE06": 5.84}}}, "changes": {"from": "Hf0.5Zr0.5O2, stress-free", "the barrier to uniform reversal by the tetragonal structure, in meV per formula unit": {"r²SCAN+rVV10": -10.9, "r²SCAN": -10.3, "PBEsol": -11.7, "LDA": -10.9, "HSE06": -10.6, "methods_agree_on_the_sign": "yes"}, "the barrier to uniform reversal with the layers changing roles, in meV per formula unit": {"r²SCAN+rVV10": -15.2, "r²SCAN": -8.8, "HSE06": -3.6, "methods_agree_on_the_sign": "yes among these, but there is no value in PBEsol and LDA"}, "the barrier to uniform reversal across the cation planes, in meV per formula unit": {"r²SCAN+rVV10": -0.5, "r²SCAN": -3.2, "PBEsol": -2.9, "LDA": 0.4, "HSE06": -4.5, "methods_agree_on_the_sign": "too close to tell"}, "the barrier on the lowest free path found, in meV per formula unit": {"methods_agree_on_the_sign": "yes among these, but there is no value in r²SCAN, PBEsol and LDA", "note": "The two paths lead to different reversed states, by different routes, which the methods can rank differently."}, "the polarisation that reverses by the tetragonal structure, in μC/cm²": {"r²SCAN+rVV10": -5.6, "r²SCAN": -5.7, "PBEsol": -5.9, "LDA": -6.2, "methods_agree_on_the_sign": "yes"}, "the polarisation that reverses across the cation planes, in μC/cm²": {"r²SCAN+rVV10": -0.7, "r²SCAN": -0.6, "PBEsol": -0.3, "LDA": -0.1, "methods_agree_on_the_sign": "too close to tell"}}, "r²SCAN+rVV10_structure_at_the_top_by_the_tetragonal_structure": {"cell_A": [[10.521, 0.0, 0.0], [0.0, 10.208, 0.0], [0.0, 0.0, 10.257]], "fractional_positions": {"La": "0.9908 0.0064 0.0192; 0.2493 0.5110 0.2758", "Hf": "0.9980 0.0034 0.5272; 0.0016 0.2545 0.7747; 0.9960 0.4954 0.5277; 0.9943 0.7397 0.2826; 0.2436 0.2453 0.5277; 0.2386 0.7449 0.5327; 0.5138 0.2404 0.2840; 0.5122 0.2466 0.7725; 0.5036 0.5060 0.0156; 0.4932 0.5066 0.5278; 0.5120 0.7421 0.2790; 0.7565 0.0043 0.7749; 0.7324 0.2436 0.0334; 0.7460 0.2448 0.5282; 0.7356 0.7514 0.0226", "Zr": "0.0081 0.2499 0.2781; 0.9900 0.5068 0.0239; 0.0039 0.7422 0.7767; 0.2566 0.0065 0.2798; 0.2539 0.9987 0.7710; 0.2445 0.2373 0.0117; 0.2562 0.4962 0.7735; 0.2560 0.7458 0.0123; 0.4882 0.0029 0.0280; 0.4906 0.0026 0.5236; 0.5072 0.7508 0.7690; 0.7615 0.0057 0.2832; 0.7562 0.5004 0.2725; 0.7569 0.5037 0.7746; 0.7480 0.7491 0.5239", "O": "0.1493 0.1371 0.1509; 0.1047 0.1135 0.3927; 0.1501 0.1102 0.6371; 0.1158 0.1321 0.8820; 0.0877 0.3799 0.1402; 0.1460 0.3587 0.4026; 0.0943 0.3636 0.6417; 0.1597 0.3702 0.8899; 0.1335 0.6606 0.1432; 0.0956 0.6282 0.4099; 0.1458 0.6122 0.6497; 0.1059 0.6195 0.8967; 0.1727 0.8688 0.3975; 0.0891 0.8617 0.6391; 0.1520 0.8669 0.8882; 0.3965 0.1440 0.1487; 0.3575 0.1379 0.4028; 0.3987 0.1301 0.6529; 0.3549 0.1201 0.8987; 0.4222 0.3864 0.3801; 0.3413 0.3864 0.6254; 0.4139 0.3798 0.8762; 0.4040 0.6372 0.1418; 0.3694 0.6538 0.4128; 0.3959 0.6270 0.6567; 0.3571 0.6184 0.9014; 0.3192 0.9050 0.1141; 0.4240 0.9053 0.3563; 0.3420 0.8854 0.6247; 0.4018 0.8762 0.8777; 0.6393 0.1065 0.1516; 0.6112 0.1098 0.4032; 0.6482 0.1200 0.6508; 0.6003 0.1223 0.9018; 0.5788 0.3562 0.1301; 0.6724 0.3451 0.3722; 0.5932 0.3636 0.6292; 0.6612 0.3686 0.8857; 0.6475 0.6115 0.1380; 0.6069 0.6018 0.3899; 0.6471 0.6175 0.6410; 0.6045 0.6213 0.8899; 0.5752 0.8501 0.1201; 0.6651 0.8505 0.3725; 0.5892 0.8626 0.6255; 0.6529 0.8700 0.8804; 0.8780 0.1462 0.1610; 0.8601 0.1306 0.4089; 0.9020 0.1320 0.6515; 0.8453 0.1443 0.8932; 0.8311 0.3929 0.1180; 0.9108 0.3939 0.3773; 0.8440 0.3847 0.6296; 0.9147 0.3984 0.8720; 0.8934 0.6297 0.1516; 0.8527 0.6340 0.3948; 0.8975 0.6308 0.6454; 0.8498 0.6331 0.9000; 0.8312 0.8765 0.1412; 0.9141 0.8877 0.3853; 0.8347 0.8959 0.6224; 0.8932 0.8785 0.8664", "F": "0.0867 0.8946 0.1855; 0.3409 0.3941 0.1026"}}, "notes_on_the_results": {"doubts": ["In PBEsol the band with the layers changing roles settled on another way than in r²SCAN+rVV10, so its top (60.3 meV per formula unit) isn't counted as this route's barrier.", "In LDA the band with the layers changing roles settled on another way than in r²SCAN+rVV10, so its top (58.9 meV per formula unit) isn't counted as this route's barrier.", "In r²SCAN+rVV10 the band with the layers changing roles turns sharply at its highest image, which thus wasn't climbing when the band ended. So that barrier is only that image's height, and may be no saddle's.", "r²SCAN+rVV10 found no saddle near the free path's top, which was only relaxed across PET-MAD's path, and wasn't relaxed in other functionals.", "The free path's top lies at 2.04 eV a cell in PET-MAD and 1.39 in r²SCAN+rVV10, where an atom has moved 0.60 Å from the path. So the search is a poor guide here, and it wasn't tested that this saddle still joins the two states."]}, "run_times": ["tighter r²SCAN+rVV10 relaxations of the phases in our DFT code, 15 runs (96 atoms): 62 to 242 s each on 8 vCPUs (AMD EPYC, Intel Xeon).", "one route's r²SCAN+rVV10 relaxations and elastic bands in our DFT code, with starts and steps from PET-MAD, 4 runs (96 atoms): 547 to 2,170 s each on 8 vCPUs (AMD EPYC, Intel Xeon).", "a search for paths with PET-MAD, and its r²SCAN+rVV10 saddles in our DFT code, 2 runs (96 atoms): 866 to 2,023 s each on 16 vCPUs (AMD EPYC, Intel Xeon).", "r²SCAN+rVV10 single points in our DFT code, with a search for lower electronic states and Bader charges (96 atoms): 2,472 s on 8 vCPUs (Intel Xeon).", "the phases, bands and saddle relaxed again in r²SCAN, in our DFT code, with steps from PET-MAD (96 atoms): 2,086 s on 8 vCPUs (Intel Xeon).", "tighter r²SCAN relaxations of the phases in our DFT code (96 atoms): 444 s on 8 vCPUs (Intel Xeon).", "r²SCAN single points in our DFT code, with a search for lower electronic states (96 atoms): 970 s on 8 vCPUs (Intel Xeon).", "the phases, bands and saddle relaxed again in PBEsol, in our DFT code, with steps from PET-MAD (96 atoms): 2,432 s on 8 vCPUs (AMD EPYC).", "tighter PBEsol relaxations of the phases in our DFT code (96 atoms): 229 s on 8 vCPUs (AMD EPYC).", "PBEsol single points in our DFT code, with a search for lower electronic states (96 atoms): 227 s on 8 vCPUs (Intel Xeon).", "the phases, bands and saddle relaxed again in LDA, in our DFT code, with steps from PET-MAD (96 atoms): 2,150 s on 8 vCPUs (Intel Xeon).", "tighter LDA relaxations of the phases in our DFT code (96 atoms): 369 s on 8 vCPUs (Intel Xeon).", "LDA single points in our DFT code, with a search for lower electronic states (96 atoms): 192 s on 8 vCPUs (Intel Xeon).", "HSE06 single points in our DFT code, with a search for lower electronic states, 2 runs (96 atoms): 81 to 105 s each on one H100.", "r²SCAN+rVV10 single points in our DFT code, with a search for lower electronic states and Berry phases (96 atoms): 3,269 s on 8 vCPUs (Intel Xeon).", "r²SCAN single points in our DFT code, with a search for lower electronic states and Berry phases (96 atoms): 4,169 s on 8 vCPUs (Intel Xeon).", "PBEsol single points in our DFT code, with a search for lower electronic states and Berry phases (96 atoms): 454 s on 8 vCPUs (AMD EPYC).", "LDA single points in our DFT code, with a search for lower electronic states and Berry phases (96 atoms): 1,073 s on 8 vCPUs (Intel Xeon).", "r²SCAN+rVV10 single points in our DFT code, with a search for lower electronic states, 3 runs (96 atoms): 218 to 273 s each on 8 vCPUs (AMD EPYC, Intel Xeon)."]}